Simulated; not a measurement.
{"formula": "GeP", "space_group": "P-3m1", "property": "relaxed structure and formation energy", "method": {"name": "r²SCAN+rVV10", "program": "dft", "known_error": "On layered crystals in our tests, it missed measured formation enthalpies by 0.08 eV per atom and volumes by 1.9% on average. Its competing phases and elements may have used any of our builds. Put on one zero, their energies agreed within 0.13 meV per atom in nine of ten, but about one magnetic run in fifty ended in another state."}, "notes": ["A learned potential took the relaxation's first steps, and DFT finished it. No distortion of lower symmetry was looked for, except any that an order of spins or orbitals brings, so the crystal may be unstable against one.", "The hull is built from a list of measured and predicted phases of these elements, in the same method. Most of those were relaxed by a learned potential and then loosely by DFT, which in a few left the potential's cell as it was.", "The formation energy is relative to diamond Ge and black P (measured enthalpies usually start from red P or else from white P, which lies higher)."], "caution": "Some of these results are doubtful; see the notes after them.", "structure": {"cell": {"a": 3.635, "c": 7.636}, "sites": [["Ge", "2c", 0, 0, 0.1602], ["P", "2d", "1/3", "2/3", 0.2962]], "relaxed_in": "r²SCAN+rVV10", "before_relaxation": {"source": "a calculated one from the Alexandria database", "space_group": "P-3m1", "cell": {"a": 3.662, "c": 8.461}, "sites": [["Ge", "2c", 0, 0, 0.1466], ["P", "2d", "1/3", "2/3", 0.2718]]}}, "values": {"formation_energy_eV_per_atom": 0.001, "energy_above_hull_meV_per_atom": 22, "cohesive_energy_eV_per_atom": 3.8, "band_gap_eV": 0.0, "states_at_fermi_level_per_eV_per_atom": 0.03, "unenhanced_sommerfeld_coefficient_mJ_per_K2_per_mol_of_atoms": 0.06, "density_g_per_cm3": 3.94, "volume_Å3_per_atom": 21.84, "magnetic_order": "none", "dimensions_of_bonding": 2, "is_polar": false, "nearest_neighbours_Å": {"Ge–P": 2.34}, "neighbours": {"Ge": "3 P at 2.34 Å and 1 Ge at 2.45 Å [GeP₃, with angles of 102°]", "P": "3 Ge at 2.34 Å"}, "lowest_mixture_of_other_formulas": [{"formula": "GeP2", "space_group": "Pbam", "share_of_atoms": 0.75, "formation_energy_eV_per_atom": -0.011, "structure_is_by_analogy": true}, {"formula": "Ge", "share_of_atoms": 0.25}], "energy_above_that_mixture_meV_per_atom": 9}, "measured": ["Measured on GeP (C2/m): band gap 0.9 eV.", "Measured on GeP (tetragonal high-pressure phase (distorted NaCl), quenched, I4mm): density 4.9 g/cm³ (X-ray density).", "Measured on GeP (C2/m): formation enthalpy -21 kJ/mol (298.15 K).", "Measured on GeP (C2/m): formation enthalpy -21 kJ/mol, or -0.109 eV/atom (298.15 K).", "Measured on GeP (C2/m): volume 20.75 Å³/atom (90 K, diffraction)."], "notes_on_the_results": {"notes": ["The states at the Fermi level are averaged over about 0.1 eV. Its bands overlap so little that this average may be what gives it most of them, so they and the Sommerfeld coefficient are only rough.", "Through its 3 P, Ge shares corners with 6 Ge (Ge–P–Ge 102°).", "The strongest bonds, judged by their lengths, form layers, and the shortest contact between those is P–P at 3.75 Å.", "The crystal lies 22 meV per atom above another structure of this formula, a measured one (COD 1562070) in space group C2/m. That structure has a formation energy of −0.021 eV per atom and 21.2 Å³ per atom, and is listed with 12 atoms in its primitive cell. On its own mesh of k-points, that structure's gap is 0.8 eV in r²SCAN+rVV10 (a full calculation, which looks between those k-points, may find it up to 1 eV narrower, or closed).", "No moments survive from a start with parallel spins.", "It has no gap, as the valence and conduction bands overlap, by at least 0.05 eV.", "Its bands, in r²SCAN+rVV10, touch or overlap only slightly, and that functional can close a real gap."]}, "run_times": {"relaxation_and_ground_state": ["The learned potential PET-MAD, first guess at the structure, which DFT may not use (4 atoms): 16 s on 4 vCPUs (AMD EPYC).", "r²SCAN+rVV10 single point, 3 runs (4 atoms): from 5 s (196 k-points, spin-polarised, light settings) to 16 s (144 k-points, spin-polarised) on 4 vCPUs (Intel Xeon), summing to 27 s.", "r²SCAN+rVV10 relaxation, 3 runs (4 atoms): from 6 s (243 k-points, 2 steps) to 15 s (243 k-points, 9 steps) on 4 vCPUs (AMD EPYC), summing to 29 s.", "r²SCAN+rVV10 single point with band energies, 2 runs (4 atoms, 300 k-points): 5 s (bands at 9 k-points) and 9 s (bands at 193 k-points) on 4 vCPUs (AMD EPYC).", "r²SCAN+rVV10 single point with band energies (4 atoms, 300 k-points, bands at 986 k-points): 15 s on 16 vCPUs (AMD EPYC).", "Together these used 9.7 vCPU-minutes."]}}